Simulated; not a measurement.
{"formula": "SiS2", "space_group": "Ibam", "property": "effective masses", "method": {"name": "r²SCAN+rVV10 without spin–orbit coupling or phonons, as the bare bands' conductivity masses, averaged over each edge's carriers at 300 K", "program": "The DFT code and BoltzTraP2 26.3.1", "known_error": "In our tests against HSE06 with spin–orbit coupling, r²SCAN's mean masses were 8% off for the electrons of 12 semiconductors and 13% off for the holes of nine, which were mostly too light."}, "notes": ["A carrier's mass is the harmonic mean over directions.", "The distance to the next band is the least at one k-point, among the states within 0.1 eV of the edge.", "Coordinates of k are in the reciprocal axes of the conventional cell.", "The remaining notes are on the crystal's structure and ground state.", "The crystal lies 7 meV per atom above another structure of this formula, one from the Materials Project in space group P2_1/c, whose strongest bonds, judged by their lengths, form layers.", "A real form can lie above another if it is made at high pressure or temperature. DFT can also misrank two forms, as r²SCAN puts rutile above anatase, and hcp Co above bcc.", "The gap in r²SCAN+rVV10 is typically 20 to 30% too narrow, by our tests."], "caution": "The crystal's structure or ground state is in some doubt; see the notes after the results.", "structure": {"cell": {"a": 5.537, "b": 9.542, "c": 5.524}, "sites": [["Si", "4a", 0, 0, 0.25], ["S", "8j", 0.211, 0.1185, 0]], "relaxed_in": "r²SCAN+rVV10", "starting_structure": "a calculated one from the Alexandria database"}, "values": {"electron_mass_mₑ": 0.91, "electron_masses_by_direction_mₑ": {"along a": 0.72, "along b": 0.87, "along c": 1.3}, "electron_density_of_states_mass_mₑ": 1.5, "effective_density_of_conduction_states_at_300_K_per_cm3": 4.5e+19, "conduction_bottom_at": "near k = (0, 1, 0.17)", "distance_to_the_next_conduction_band_eV": 0.97, "hole_mass_mₑ": 1.8, "hole_masses_by_direction_mₑ": {"along c": 1.2, "along a": 1.4, "along b": 7.9}, "hole_density_of_states_mass_mₑ": 3.1, "effective_density_of_valence_states_at_300_K_per_cm3": 1.4e+20, "valence_top_at": "near k = (0.55, 0, 0)", "distance_to_the_next_valence_band_eV": 0.81}, "ground_state": {"method": "r²SCAN+rVV10", "program": "dft", "energy_above_hull_meV_per_atom": 7, "magnetic_order": "none"}, "notes_on_the_results": {"notes": ["The remaining notes are on the crystal's structure and ground state.", "The crystal's relaxation moved far from the starting structure."]}, "run_times": {"this_property": ["r²SCAN+rVV10 single point with band energies, 2 runs (6 atoms, 72 k-points): 5 s (bands at 1 k-point) and 10 s (bands at 77 k-points) on 4 vCPUs.", "r²SCAN+rVV10 single point with band energies, 4 runs (6 atoms, 72 k-points): from 4 s (bands at 252 k-points) to 11 s (bands at 320 k-points) on 16 vCPUs (AMD EPYC), summing to 24 s.", "BoltzTraP2, band interpolation and Boltzmann transport (6 atoms, 2 bands, 576 irreducible k-points): 6 s on 4 vCPUs (Intel Xeon).", "Together these used 7.8 vCPU-minutes."]}}